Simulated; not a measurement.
{"formula": "Rb2BaCdBr6", "space_group": "P2_1/c", "property": "Bader charges", "method": {"name": "r²SCAN+rVV10, with Bader's analysis of the density", "program": "our DFT code", "known_error": "In our tests on over 100 crystals, our DFT code's and VASP's mean charges of an element differed by 0.01 e in the median, and by about 0.3 e at most, in perchlorates, where our DFT code's match a calculation with all the electrons."}, "notes": ["A Bader charge is not an oxidation state: in a salt it's usually smaller, and in an alloy it also counts how the atoms share the space.", "Our own script averages the atoms' charges, and gives any maximum of the density on a bond between two like atoms of a non-metal or metalloid to those atoms.", "The remaining notes are on the crystal's structure and ground state.", "The gap of a halide in r²SCAN+rVV10 is typically 25 to 35% too narrow, by our tests."], "values": {"mean_charges_e": {"Rb": 0.85, "Ba": 1.55, "Cd": 1.12, "Br": -0.73}, "mean_basin_volumes_Å3": {"Rb": 29.3, "Ba": 27.8, "Cd": 17.0, "Br": 42.7}}, "structure": {"cell": {"a": 7.71, "b": 8.31, "c": 13.587, "beta": 123.58}, "sites": [["Rb", "4e", 0.2861, 0.085, 0.7543], ["Ba", "2a", 0, 0, 0], ["Cd", "2d", 0.5, 0, 0.5], ["Br", "4e", 0.1614, 0.0265, 0.2694], ["Br", "4e", 0.2545, 0.6754, 0.0524], ["Br", "4e", 0.3883, 0.2097, 0.0556]], "relaxed_in": "r²SCAN+rVV10", "starting_structure": "a calculated one from the Alexandria database"}, "ground_state": {"method": "r²SCAN+rVV10", "program": "our DFT code", "energy_above_hull_meV_per_atom": 57, "magnetic_order": "none"}, "run_times": {"this_property": ["Our DFT code, r²SCAN+rVV10 single point with Bader charges (20 atoms, 60 k-points): 40 s on 16 vCPUs (AMD EPYC)."]}}